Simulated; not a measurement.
{"formula": "SrNi2F8", "space_group": "C2", "property": "band gap and magnetic moments under pressure", "method": {"name": "r²SCAN+U (U = 2.4 eV on Ni), from cells of slightly less and more volume with the shape and atoms relaxed, at 0 K", "program": "dft", "known_error": "In our tests of r²SCAN on nine mostly stiff crystals without moments, the gap's dE/d ln V was on average 1.0 eV from the measured one and its dE/dP 7 meV per GPa, though a soft crystal's error per GPa can be many times that, and those tests say nothing of a magnet's slopes."}, "notes": ["The remaining notes are on the crystal's structure and ground state.", "In our tests on five chlorides and bromides, the gap in r²SCAN with a U was up to 1.5 eV too narrow. We have tested no fluoride, whose gap may be several eV too narrow.", "r²SCAN+U can choose the wrong magnetic order, or give one to a crystal that really has none."], "caution": "The crystal's structure or ground state is in some doubt; see the notes after the results.", "structure": {"cell": {"a": 11.849, "b": 4.778, "c": 5.237, "beta": 108.34}, "sites": [["Sr", "2a", 0, 0, 0], ["Ni", "4c", 0.2487, 0.0793, 0.7465], ["F", "4c", 0.1036, 0.4534, 0.1966], ["F", "4c", 0.1036, 0.2079, 0.699], ["F", "4c", 0.1931, 0.7608, 0.9262], ["F", "4c", 0.1936, 0.9133, 0.4111]], "relaxed_in": "r²SCAN+U (U = 2.4 eV on Ni)", "starting_structure": "a calculated one from the Open Quantum Materials Database"}, "values": {"gap_slope_with_pressure_meV_per_GPa": -58.9, "gap_slope_with_log_volume_eV": 2.84, "least_direct_gap_slope_with_log_volume_eV": 3.09, "log_moment_slope_with_log_volume": 0.04, "hydrostatic_bulk_modulus_GPa": 48.2}, "ground_state": {"method": "r²SCAN+U", "program": "dft", "energy_above_hull_meV_per_atom": 38, "band_gap_eV": 1.16, "magnetic_order": "ferromagnetic", "kind_of_order_is_decided_in_this_method": false}, "notes_on_the_results": {"notes": ["With 2% less and more volume (steps of 0.02 in ln V), and the shape and atoms relaxed, in the same magnetic order, the pressure changes by +1.02 and −0.91 GPa, which is a bulk modulus of 48.2 GPa. Each 1% of volume changes a by 0.34%, b by 0.44% and c by 0.24%, and the angles too.", "The r²SCAN+U gap changes by −59 meV when squeezed and by +55 meV when stretched, so dE/d ln V is 2.84 eV and dE/dP is −58.9 meV per GPa.", "The least direct gap changes by −63 meV when squeezed and by +61 meV when stretched, so its dE/d ln V is 3.09 eV and its dE/dP is −64.1 meV per GPa.", "The integral of the spin density's size, which is 0.23 μB per atom, changes by −0.05% when squeezed and by +0.10% when stretched, so d ln m/d ln V is 0.04. The net moment doesn't change.", "The remaining notes are on the crystal's structure and ground state.", "The magnetic order is undecided, since the lowest states are too close to rank with confidence.", "The gap depends on the order: in r²SCAN+U and on the same k-points, another state, with opposed spins and no net moment, has a gap that is 0.15 eV wider."]}, "run_times": {"this_property": ["r²SCAN+U relaxation in a fixed cell, 7 runs (11 atoms, 288 k-points, spin-polarised): from 21 s (2 steps) to 55 s (5 steps) on 16 vCPUs (AMD EPYC), summing to 4.3 min.", "r²SCAN+U single point with band energies, 3 runs (11 atoms, 288 k-points, spin-polarised): from 19 s (bands at 43 k-points) to 48 s (bands at 42 k-points) on 16 vCPUs, summing to 87 s.", "Together these used 91 vCPU-minutes."]}}